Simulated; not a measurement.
{"formula": "La3Y13O24", "space_group": "P1", "property": "piezoelectric response", "method": {"name": "r²SCAN, from the Berry phases and stresses of strained cells, the Born charges and the vibrations at Γ, at 0 K", "program": "dft", "known_error": "In our tests of r²SCAN on three crystals like wurtzite, d₃₃ was 2 to 20% from the measured one, and a soft crystal's coefficients, or those whose electrons' and atoms' parts largely cancel, can be much further off."}, "notes": ["The coefficients are the independent ones of one domain, in Voigt's notation, with x along a and y in the plane of a and b. e is for a held strain, and d for a free crystal. Both change sign in the inverted crystal.", "The remaining notes are on the crystal's structure and ground state.", "The gap in r²SCAN is typically 20 to 30% too narrow, by our tests."], "values": {"largest_longitudinal_e_C_per_m2": 0.17, "largest_longitudinal_d_pC_per_N": 0.7, "largest_shear_d_pC_per_N": 1.1, "size_of_hydrostatic_d_pC_per_N": 0.7, "largest_longitudinal_g_mV_m_per_N": 6.0, "largest_thickness_coupling_k2_percent": 0.1, "largest_shear_thickness_coupling_k2_percent": 0.1, "largest_clamped_film_e31f_C_per_m2": 0.07, "largest_harvesting_figure_GPa": 0.04, "e_C_per_m2": {"e11": 0.09, "e12": -0.01, "e13": 0.03, "e14": -0.03, "e15": -0.02, "e16": 0.02, "e21": 0.02, "e22": 0.1, "e23": 0.04, "e24": -0.03, "e25": -0.02, "e26": -0.01, "e31": -0.05, "e32": -0.07, "e33": -0.14, "e34": 0.01, "e35": 0.01, "e36": -0.02}, "d_pC_per_N": {"d11": 0.5, "d12": -0.3, "d13": 0.0, "d14": -0.4, "d15": -0.3, "d16": 0.3, "d21": -0.1, "d22": 0.5, "d23": 0.0, "d24": -0.5, "d25": -0.3, "d26": 0.0, "d31": 0.1, "d32": -0.1, "d33": -0.6, "d34": 0.2, "d35": 0.1, "d36": -0.3}}, "structure": {"cell": {"a": 9.263, "b": 9.329, "c": 9.332, "alpha": 109.59, "beta": 109.28, "gamma": 109.35}, "sites": [["La", "1a", 0, 0, 0], ["La", "1a", 0.0277, 0.2178, 0.7434], ["La", "1a", 0.8031, 0.5248, 0.7754], ["Y", "1a", 0.0298, 0.7141, 0.2499], ["Y", "1a", 0.0654, 0.5035, 0.5595], ["Y", "1a", 0.251, 0.4723, 0.2846], ["Y", "1a", 0.2784, 0.2477, 0.5244], ["Y", "1a", 0.2828, 0.7508, 0.0289], ["Y", "1a", 0.315, 0.0319, 0.7738], ["Y", "1a", 0.4907, 0.9922, 0.4887], ["Y", "1a", 0.5254, 0.7843, 0.8089], ["Y", "1a", 0.5292, 0.2795, 0.3062], ["Y", "1a", 0.5603, 0.4986, 0.061], ["Y", "1a", 0.7414, 0.9621, 0.2731], ["Y", "1a", 0.7752, 0.7443, 0.5192], ["Y", "1a", 0.777, 0.2506, 0.036], ["O", "1a", 0.0053, 0.2168, 0.4729], ["O", "1a", 0.0113, 0.491, 0.3025], ["O", "1a", 0.0199, 0.2714, 0.0092], ["O", "1a", 0.0481, 0.9669, 0.7537], ["O", "1a", 0.0521, 0.4916, 0.7968], ["O", "1a", 0.0568, 0.7879, 0.05], ["O", "1a", 0.2348, 0.9761, 0.4935], ["O", "1a", 0.2585, 0.221, 0.2672], ["O", "1a", 0.2725, 0.7852, 0.7898], ["O", "1a", 0.2908, 0.716, 0.2663], ["O", "1a", 0.3218, 0.2912, 0.7936], ["O", "1a", 0.3216, 0.5208, 0.5624], ["O", "1a", 0.5067, 0.7047, 0.0151], ["O", "1a", 0.5075, 0.5187, 0.2849], ["O", "1a", 0.5156, 0.0172, 0.2525], ["O", "1a", 0.5337, 0.2354, 0.0565], ["O", "1a", 0.5392, 0.2655, 0.5557], ["O", "1a", 0.5539, 0.0152, 0.757], ["O", "1a", 0.7268, 0.7386, 0.744], ["O", "1a", 0.7357, 0.9749, 0.5239], ["O", "1a", 0.7688, 0.4758, 0.9984], ["O", "1a", 0.7748, 0.0185, 0.0664], ["O", "1a", 0.8069, 0.5049, 0.5045], ["O", "1a", 0.8188, 0.7588, 0.2952]], "relaxed_in": "r²SCAN", "starting_structure": "a guess, made by putting other elements into another crystal's structure, and relaxing or resizing it with learned potentials"}, "ground_state": {"method": "r²SCAN", "program": "dft", "energy_above_hull_meV_per_atom": 16, "magnetic_order": "none"}, "notes_on_the_results": {"notes": ["Elastic constants, with the atoms free and no field: C₁₁ = 219, C₁₂ = 99.2, C₁₃ = 100, C₂₂ = 225, C₂₃ = 102, C₃₃ = 227, C₄₄ = 62.5, C₅₅ = 56.5 and C₆₆ = 56.3 GPa, among others.", "The longitudinal e is largest in size along c, which is (x, y, z) = (−0.33, −0.47, 0.82), at −0.17 C/m². Of that, −0.01 comes from the electrons with the atoms held, and −0.16 from the atoms' shifts.", "A plate's most nearly longitudinal thickness vibration has a coupling k² of up to 0.1%, with the plate's normal along (x, y, z) = (−0.34, −0.53, 0.78). Along it, the static permittivity with the cell held is 13.8, and the stiffness against stretching is 234 GPa. A shear thickness vibration's k² is up to 0.1%, with the normal along (x, y, z) = (−0.82, 0.57, 0.06). Its motion is along (x, y, z) = (0.59, 0.81, −0.03), with an e of 0.07 C/m² in size and a stiffness at zero field of 63.7 GPa. The static permittivity along that normal is 13.7.", "In a film that its substrate holds in the plane, the transverse coefficient e₃₁,f, which is the charge on its faces for a stretch in the plane, is up to 0.07 C/m² in size, with the film's normal along (x, y, z) = (0.92, −0.19, 0.34). With that normal, e₃₁,f is −0.07 C/m² for a stretch along (x, y, z) = (0.01, 0.88, 0.48), against −0.01 for one across that. Of the −0.07, +0.01 comes from the electrons with the atoms held, and −0.08 from the atoms' shifts, which follow the vibration at 314 cm⁻¹ (93% O, by kinetic energy). The harvesting figure e₃₁,f²/ε is under 0.1 GPa.", "In size, the largest longitudinal d is 0.7 pC/N, along (x, y, z) = (−0.30, −0.57, 0.76). The largest voltage coefficient g of a plate with electrodes on its faces, which is d over the free crystal's permittivity, both along its normal, is 6.0 mV m/N, along (x, y, z) = (−0.31, −0.57, 0.76). The largest shear coefficient of any cut is 1.1 pC/N in size, with the field along (x, y, z) = (−0.80, 0.60, 0.00), and the shear in a plane that contains the field. The hydrostatic coefficient, which is the polarisation that an equal pressure on all sides gives, is 0.7 pC/N in size."]}, "run_times": {"this_property": ["r²SCAN DFPT Γ-point phonons, permittivity and Born charges with their ground state (40 atoms, 3×3×3 k-mesh, further k-points of its own for the field's response): 16 min on 16 vCPUs (Intel Xeon).", "r²SCAN single point with Berry-phase polarisation, 13 runs (40 atoms, 3×3×3 k-mesh): 33 to 51 s each on 16 vCPUs (Intel Xeon), summing to 9.2 min.", "Together these used 6.6 vCPU-hours."]}}